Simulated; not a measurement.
{"formula": "WFe3Pt12", "space_group": "P4/mmm", "property": "magnetic ground state among collinear orders", "method": {"name": "r²SCAN", "program": "dft", "known_error": "On metals of V to Ni other than oxides and halides in our tests, it told rightly whether a magnet has a net moment or is an antiferromagnet in 82 of 96, made strong magnets' net moments 14% too large on average, and gave moments to 13 of 22 that have no magnetic order. Its competing phases and elements may have used any of our builds. Put on one zero, their energies agreed within 0.13 meV per atom in nine of ten, but about one magnetic run in fifty ended in another state."}, "notes": ["The moments are spins alone, and a site's is that within a sphere whose radius is about 0.4 of its atom's shortest bond.", "A label such as Fe1 counts that element's sites, in the structure's order.", "The values with spin–orbit coupling rest on a further run, with no atom moved and the spins started along c. All the others leave it out.", "r²SCAN puts the magnetic metals Cr, Fe and Co too low in energy beside many of their compounds, so one that has been made can seem unstable, most of all where that element is among its competing phases.", "Plain r²SCAN's moments in the antiferromagnetic metals that we tested were about right where the measured ones are large, but 1 to 2 μB too high where those are about 2 μB or less. Plain r²SCAN also gives moments, small or large, to many metals that have no magnetic order."], "caution": "Some of these results are doubtful; see the notes after them.", "structure": {"cell": {"a": 3.9, "c": 15.61}, "sites": [["W", "1a", 0, 0, 0], ["Fe", "1b", 0, 0, 0.5], ["Fe", "2g", 0, 0, 0.2576], ["Pt", "1c", 0.5, 0.5, 0], ["Pt", "1d", 0.5, 0.5, 0.5], ["Pt", "2h", 0.5, 0.5, 0.2503], ["Pt", "4i", 0, 0.5, 0.1239], ["Pt", "4i", 0, 0.5, 0.3758]], "relaxed_in": "r²SCAN", "starting_structure": "a calculated one from the Alexandria database"}, "values": {"magnetic_order": "antiferromagnetic", "kind_of_order_is_decided_in_this_method": true, "net_moment_μB_per_formula_unit": 0.0, "site_moments_μB": {"W": [0.04, -0.04], "Fe1": [3.6, -3.6], "Fe2": [3.58, -3.58], "Pt5": [0.04, -0.04, 0.0]}, "with_spin_orbit": {"sizes_of_spin_moments_μB": {"Fe": 3.58}}, "without_it_on_the_same_k_points": {"sizes_of_spin_moments_μB": {"Fe": 3.59}}, "list_of_orders": [{"order": "the ground state's order (spins opposed in all of the Fe1–Fe2 pairs at 3.80 Å, half of the Fe1–Fe1 pairs at 3.91 Å and none of the Fe2–Fe2 pairs at 8.00 Å)", "energy_meV_per_magnetic_atom": -70}, {"order": "spins opposed in all of the Fe1–Fe2 pairs at 3.80 Å, half of the Fe1–Fe1 pairs at 3.91 Å and all of the Fe2–Fe2 pairs at 8.00 Å", "energy_meV_per_magnetic_atom": -67}, {"order": "spins opposed in none of the Fe1–Fe2 pairs at 3.80 Å, half of the Fe1–Fe1 pairs at 3.91 Å and none of the Fe2–Fe2 pairs at 8.00 Å", "energy_meV_per_magnetic_atom": -67}, {"order": "parallel spins", "energy_meV_per_magnetic_atom": 0}]}, "ground_state": {"method": "r²SCAN", "program": "dft", "energy_above_hull_meV_per_atom": 17}, "notes_on_the_results": {"notes": ["By their coarse meshes of k-points, the list's energies can be several meV off.", "Spins are opposed in all of the Fe1–Fe2 pairs at 3.78 Å and in half of the Fe1–Fe1 pairs at 3.90 Å.", "This is the lowest state found from 15 collinear starts. The list's distances and energies, per Fe, are from rougher runs with fewer k-points, on the structure relaxed from parallel spins. With the two compared states relaxed and with the full k-points, this state lies 72 meV per Fe below parallel spins. The list leaves out further states, from −63 up."]}}